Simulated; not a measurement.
{"formula": "C12H15NO8S", "space_group": "P2_1", "property": "electric field gradients and quadrupole couplings", "method": {"name": "r²SCAN+rVV10", "program": "dft", "known_error": "In our tests on 74 crystals, 83 quadrupole couplings of various elements lay typically 10% from the measured ones, and within 25% four times in five, though small ones can be far off."}, "notes": ["The gradients are for atoms at rest. Vzz is the tensor's principal value of largest size. A coupling is the size of eQVzz/h, for the isotope's tabulated quadrupole moment Q (Stone, IAEA, INDC(NDS)-0833, 2021). A site's number counts its element's sites in the structure's order.", "Our tests had no ²H, and no ¹⁴N in a molecule. Where water or a CH₃, NH₃ or NH₄ group turns, a measured coupling is an average, and can be far smaller.", "The remaining notes are on the crystal's structure and ground state.", "In a crystal of molecules, the gap in r²SCAN+rVV10 was typically 35 to 45% narrower than by G₀W₀ in our tests."], "caution": "Some of these results are doubtful; see the notes after them.", "structure": {"cell": {"a": 10.225, "b": 6.283, "c": 10.751, "beta": 97.76}, "sites": [["C", "2a", 0.0162, 0.0146, 0.1233], ["C", "2a", 0.0188, 0.2381, 0.1738], ["C", "2a", 0.1155, 0.4661, 0.5612], ["C", "2a", 0.1559, 0.2425, 0.8681], ["C", "2a", 0.1973, 0.6165, 0.854], ["C", "2a", 0.2038, 0.2784, 0.7419], ["C", "2a", 0.2398, 0.5881, 0.6175], ["C", "2a", 0.2679, 0.5, 0.7508], ["C", "2a", 0.2755, 0.6042, 0.3347], ["C", "2a", 0.2819, 0.4305, 0.4334], ["C", "2a", 0.3071, 0.6926, 0.9567], ["C", "2a", 0.3573, 0.235, 0.4037], ["H", "2a", 0.0255, 0.5593, 0.538], ["H", "2a", 0.0516, 0.3519, 0.1075], ["H", "2a", 0.0833, 0.2461, 0.2631], ["H", "2a", 0.0717, 0.1362, 0.8621], ["H", "2a", 0.2297, 0.7611, 0.6128], ["H", "2a", 0.2177, 0.739, 0.361], ["H", "2a", 0.2349, 0.1846, 0.9379], ["H", "2a", 0.2288, 0.5463, 0.2439], ["H", "2a", 0.2682, 0.1532, 0.7144], ["H", "2a", 0.2859, 0.8446, 0.9976], ["H", "2a", 0.3295, 0.572, 0.0295], ["H", "2a", 0.3152, 0.1671, 0.3136], ["H", "2a", 0.3541, 0.1162, 0.4773], ["H", "2a", 0.3752, 0.658, 0.3249], ["H", "2a", 0.4598, 0.2758, 0.3984], ["O", "2a", 0.0893, 0.3126, 0.6518], ["O", "2a", 0.1098, 0.904, 0.1063], ["O", "2a", 0.1136, 0.7829, 0.8051], ["O", "2a", 0.15, 0.369, 0.4527], ["O", "2a", 0.3405, 0.511, 0.5518], ["O", "2a", 0.4063, 0.493, 0.7959], ["O", "2a", 0.4335, 0.8876, 0.793], ["O", "2a", 0.4301, 0.1634, 0.0507], ["N", "2a", 0.1138, 0.4558, 0.8993], ["S", "2a", 0.4458, 0.7068, 0.8752]], "relaxed_in": "r²SCAN+rVV10", "starting_structure": "a measured one from the Crystallography Open Database"}, "values": {"sites": {"C1": {"Vzz_1e21_V_per_m2": 3.68, "asymmetry": 0.55}, "C2": {"Vzz_1e21_V_per_m2": 4.39, "asymmetry": 0.22}, "C3": {"Vzz_1e21_V_per_m2": -3.95, "asymmetry": 0.54}, "C4": {"Vzz_1e21_V_per_m2": 3.57, "asymmetry": 0.34}, "C5": {"Vzz_1e21_V_per_m2": 2.42, "asymmetry": 0.56}, "C6": {"Vzz_1e21_V_per_m2": 3.57, "asymmetry": 0.42}, "C7": {"Vzz_1e21_V_per_m2": 3.24, "asymmetry": 0.42}, "C8": {"Vzz_1e21_V_per_m2": 4.05, "asymmetry": 0.1}, "C9": {"Vzz_1e21_V_per_m2": 0.59, "asymmetry": 0.48}, "C10": {"Vzz_1e21_V_per_m2": 4.2, "asymmetry": 0.97}, "C11": {"Vzz_1e21_V_per_m2": 2.06, "asymmetry": 0.85}, "C12": {"Vzz_1e21_V_per_m2": 0.84, "asymmetry": 0.59}, "H1": {"Vzz_1e21_V_per_m2": 2.6, "asymmetry": 0.03, "isotope": "2H", "quadrupole_coupling_size_MHz": 0.179, "highest_NQR_line_MHz": 0.136}, "H2": {"Vzz_1e21_V_per_m2": 2.64, "asymmetry": 0.09, "isotope": "2H", "quadrupole_coupling_size_MHz": 0.183, "highest_NQR_line_MHz": 0.141}, "H3": {"Vzz_1e21_V_per_m2": 2.63, "asymmetry": 0.07, "isotope": "2H", "quadrupole_coupling_size_MHz": 0.182, "highest_NQR_line_MHz": 0.139}, "H4": {"Vzz_1e21_V_per_m2": 2.82, "asymmetry": 0.04, "isotope": "2H", "quadrupole_coupling_size_MHz": 0.195, "highest_NQR_line_MHz": 0.148}, "H5": {"Vzz_1e21_V_per_m2": 2.67, "asymmetry": 0.04, "isotope": "2H", "quadrupole_coupling_size_MHz": 0.185, "highest_NQR_line_MHz": 0.14}, "H6": {"Vzz_1e21_V_per_m2": 2.81, "asymmetry": 0.04, "isotope": "2H", "quadrupole_coupling_size_MHz": 0.194, "highest_NQR_line_MHz": 0.147}, "H7": {"Vzz_1e21_V_per_m2": 2.68, "asymmetry": 0.06, "isotope": "2H", "quadrupole_coupling_size_MHz": 0.185, "highest_NQR_line_MHz": 0.142}, "H8": {"Vzz_1e21_V_per_m2": 2.86, "asymmetry": 0.03, "isotope": "2H", "quadrupole_coupling_size_MHz": 0.198, "highest_NQR_line_MHz": 0.15}, "H9": {"Vzz_1e21_V_per_m2": 2.64, "asymmetry": 0.05, "isotope": "2H", "quadrupole_coupling_size_MHz": 0.183, "highest_NQR_line_MHz": 0.139}, "H10": {"Vzz_1e21_V_per_m2": 2.73, "asymmetry": 0.01, "isotope": "2H", "quadrupole_coupling_size_MHz": 0.189, "highest_NQR_line_MHz": 0.142}, "H11": {"Vzz_1e21_V_per_m2": 2.69, "asymmetry": 0.03, "isotope": "2H", "quadrupole_coupling_size_MHz": 0.186, "highest_NQR_line_MHz": 0.141}, "H12": {"Vzz_1e21_V_per_m2": 2.79, "asymmetry": 0.04, "isotope": "2H", "quadrupole_coupling_size_MHz": 0.193, "highest_NQR_line_MHz": 0.146}, "H13": {"Vzz_1e21_V_per_m2": 2.83, "asymmetry": 0.03, "isotope": "2H", "quadrupole_coupling_size_MHz": 0.195, "highest_NQR_line_MHz": 0.148}, "H14": {"Vzz_1e21_V_per_m2": 2.78, "asymmetry": 0.03, "isotope": "2H", "quadrupole_coupling_size_MHz": 0.192, "highest_NQR_line_MHz": 0.145}, "H15": {"Vzz_1e21_V_per_m2": 2.82, "asymmetry": 0.03, "isotope": "2H", "quadrupole_coupling_size_MHz": 0.195, "highest_NQR_line_MHz": 0.147}, "O1": {"Vzz_1e21_V_per_m2": 17.6, "asymmetry": 0.95, "isotope": "17O", "quadrupole_coupling_size_MHz": 10.9, "highest_NQR_line_MHz": 2.91}, "O2": {"Vzz_1e21_V_per_m2": -14.3, "asymmetry": 0.16, "isotope": "17O", "quadrupole_coupling_size_MHz": 8.86, "highest_NQR_line_MHz": 2.64}, "O3": {"Vzz_1e21_V_per_m2": -19.5, "asymmetry": 0.95, "isotope": "17O", "quadrupole_coupling_size_MHz": 12.1, "highest_NQR_line_MHz": 3.22}, "O4": {"Vzz_1e21_V_per_m2": -17.8, "asymmetry": 0.97, "isotope": "17O", "quadrupole_coupling_size_MHz": 11.0, "highest_NQR_line_MHz": 2.93}, "O5": {"Vzz_1e21_V_per_m2": -19.1, "asymmetry": 0.93, "isotope": "17O", "quadrupole_coupling_size_MHz": 11.8, "highest_NQR_line_MHz": 3.17}, "O6": {"Vzz_1e21_V_per_m2": -16.4, "asymmetry": 0.97, "isotope": "17O", "quadrupole_coupling_size_MHz": 10.1, "highest_NQR_line_MHz": 2.7}, "O7": {"Vzz_1e21_V_per_m2": 11.4, "asymmetry": 0.15, "isotope": "17O", "quadrupole_coupling_size_MHz": 7.03, "highest_NQR_line_MHz": 2.1}, "O8": {"Vzz_1e21_V_per_m2": 11.8, "asymmetry": 0.22, "isotope": "17O", "quadrupole_coupling_size_MHz": 7.3, "highest_NQR_line_MHz": 2.17}, "N": {"Vzz_1e21_V_per_m2": -8.61, "asymmetry": 0.14, "Vzz_axis": "at 75° to its shortest bond (to C)", "isotope": "14N", "quadrupole_coupling_size_MHz": 4.26, "highest_NQR_line_MHz": 3.35}, "S": {"Vzz_1e21_V_per_m2": 7.83, "asymmetry": 0.2, "isotope": "33S", "quadrupole_coupling_size_MHz": 13.1, "highest_NQR_line_MHz": 6.62}}}, "ground_state": {"method": "r²SCAN+rVV10", "program": "dft", "energy_above_hull_meV_per_atom": 269, "magnetic_order": "none"}, "notes_on_the_results": {"notes": ["Among the atoms of N, Vzz lies along 2 different directions.", "By Löwdin's projections, N's p orbital along the axis of Vzz holds 1.60 electrons, and the two across it 1.17 each on average. These counts move charge from anions to cations, so they compare only between sites with like neighbours, and to about 0.03 electron. In our tests such counts followed large changes of a gradient, but not always those of about 10%.", "Where the asymmetry is near 1, Vzz's sign and axis say little."]}, "run_times": {"this_property": ["r²SCAN+rVV10 single point with electric field gradients (74 atoms, 54 k-points): 56 s on 16 vCPUs (Intel Xeon).", "r²SCAN+rVV10 single point (74 atoms, 54 k-points): 64 s on 16 vCPUs (AMD EPYC).", "Together these used 32 vCPU-minutes."]}}